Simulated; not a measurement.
{"formula": "(NH4)2C2O4·H2O", "space_group": "P2_12_12", "property": "band gap", "method": {"name": "HSE06, without phonons or spin–orbit coupling, but for the values that name the coupling", "program": "dft", "known_error": "In our tests on crystals of molecules or rare-gas atoms, HSE06's gap was 2 to 4.6 eV narrower than our G₀W₀'s and 3.8 narrower than one measured band gap, though 0.3 above one edge of absorption."}, "notes": ["Coordinates of k are in the reciprocal axes of the conventional cell."], "values": {"band_gap_eV": 5.08, "gap_type": "direct", "valence_top_at": "zone-boundary point k = (0, 0, 0.5)", "conduction_bottom_at": "zone-boundary point k = (0, 0, 0.5)", "least_direct_gap_eV": 5.08, "band_gap_with_spin_orbit_eV": 5.08}, "structure": {"cell": {"a": 7.959, "b": 10.313, "c": 3.614}, "sites": [["C", "4c", 0.0939, 0.478, 0.4308], ["H", "4c", 0.0161, 0.7348, 0.761], ["H", "4c", 0.0597, 0.8561, 0.0718], ["H", "4c", 0.0982, 0.02, 0.4806], ["H", "4c", 0.1458, 0.706, 0.1128], ["H", "4c", 0.2066, 0.8064, 0.7661], ["O", "2a", 0, 0, 0.3245], ["O", "4c", 0.1233, 0.3608, 0.5013], ["O", "4c", 0.2028, 0.5623, 0.3571], ["N", "4c", 0.1064, 0.7769, 0.9291]], "relaxed_in": "r²SCAN+rVV10", "starting_structure": "a measured one from the Crystallography Open Database"}, "ground_state": {"method": "r²SCAN+rVV10", "program": "dft", "energy_above_hull_meV_per_atom": 25, "band_gap_eV": 3.76, "magnetic_order": "none"}, "notes_on_the_results": {"notes": ["Spin–orbit coupling doesn't change the gap in r²SCAN on this structure, and so is taken not to change HSE06's.", "The remaining notes are on the crystal's structure and ground state.", "Its volume ends 6% smaller than in the measured structure from which it began. The calculation leaves out thermal and zero-point expansion."]}, "run_times": {"this_property": ["HSE06 single point with band energies (38 atoms, 20 k-points, bands at 8 k-points): 30 s on 16 vCPUs (AMD EPYC).", "r²SCAN single point (38 atoms, 40 k-points): 13 s on 4 vCPUs (AMD EPYC).", "r²SCAN single point (38 atoms, 120 k-points): 12 s on 16 vCPUs (AMD EPYC).", "r²SCAN single point with band energies (38 atoms, 40 k-points, bands at 66 k-points): 16 s on 16 vCPUs (AMD EPYC).", "r²SCAN single point with band energies (38 atoms, 40 k-points, bands at 4 k-points): 11 s on 4 vCPUs (AMD EPYC).", "r²SCAN+SOC single point with band energies (38 atoms, 40 k-points, with a search for the band edges over many further k-points): 54 s on 16 vCPUs (AMD EPYC).", "Together these used 31 vCPU-minutes.", "Of these, the runs added for a study of the band edges with spin–orbit coupling (methods run: r²SCAN, r²SCAN+SOC) used 23 vCPU-minutes.", "A calculation may also rest on runs that weren't added for it."]}}